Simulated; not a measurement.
{"formula": "LiCa2C3H", "space_group": "P4/mbm", "property": "electronic permittivity and Born charges", "method": {"name": "HSE06 perturbation theory, with the ions held, on the structure from r²SCAN", "program": "dft", "known_error": "In our tests of HSE06 on 19 crystals without moments, the electronic permittivity was typically 2% from the measured one, and at worst 35% too low."}, "notes": ["The indices and the reflectance, at normal incidence, hold well below the gap and above the vibrations, and the polarisability is by Clausius and Mossotti's relation. A single permittivity is a mean over directions, and the single index and the reflectance follow from the mean electronic permittivity. The principal indices are listed lowest first, and the birefringence is their spread.", "Tensors have x along a and y in the plane of a and b, and a Born tensor is that of the atom at its site's listed position, with a row for each direction of the field. An element's sites are numbered in the structure's order.", "The structure's stability wasn't tested in HSE06.", "The remaining notes are on the crystal's structure and ground state.", "The gap in r²SCAN is typically 20 to 30% too narrow, by our tests."], "structure": {"cell": {"a": 6.792, "c": 3.75}, "sites": [["Li", "2a", 0, 0, 0], ["Ca", "4h", 0.1815, 0.6815, 0.5], ["C", "2d", 0, 0.5, 0], ["C", "4g", 0.3624, 0.8624, 0], ["H", "2b", 0, 0, 0.5]], "relaxed_in": "r²SCAN", "starting_structure": "a measured one from the Crystallography Open Database"}, "values": {"electronic_permittivity": 5.98, "refractive_index": 2.45, "principal_refractive_indices": [2.272, 2.528, 2.528], "birefringence": 0.257, "reflectance_below_the_gap": 0.176, "electronic_polarisability_Å3_per_formula_unit": 12.9, "electronic_permittivity_tensor": [[6.39, 0, 0], [0, 6.39, 0], [0, 0, 5.16]], "born_charges_e": [{"site": "Li", "mean": 1.14, "tensor": [[1.3, -0.4, 0], [0.4, 1.3, 0], [0, 0, 0.83]]}, {"site": "Ca", "mean": 2.21, "tensor": [[2.04, 0.89, 0], [0.89, 2.04, 0], [0, 0, 2.55]]}, {"site": "C1", "mean": 1.05, "tensor": [[2.0, -2.92, 0], [-2.92, 2.0, 0], [0, 0, -0.85]]}, {"site": "C2", "mean": -2.78, "tensor": [[-3.09, -1.26, 0], [-1.26, -3.09, 0], [0, 0, -2.15]]}, {"site": "H", "mean": -1.05, "tensor": [[-1.19, 0.4, 0], [-0.4, -1.19, 0], [0, 0, -0.78]]}]}, "ground_state": {"method": "r²SCAN", "program": "dft", "energy_above_hull_meV_per_atom": 0, "magnetic_order": "none"}, "run_times": {"this_property": ["HSE06 single point (14 atoms, 24 k-points): 8 s on 16 vCPUs (AMD EPYC).", "HSE06 DFPT permittivity and Born charges with their ground state (14 atoms, 24 k-points, further k-points of its own for the field's response): 52 s on 16 vCPUs (AMD EPYC).", "Together these used 16 vCPU-minutes."]}}